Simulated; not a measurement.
{"formula": "YbCl2", "space_group": "Pbca", "property": "relaxed structure and ground state", "method": {"name": "AM05", "program": "VASP 6.6.1", "in_general": "The crystal is relaxed with density functional theory in VASP, a plane-wave PAW code, using AM05, a GGA functional, with spin. DFT starts from a learned potential's guess (PET-MAD or PET-OMat) where that lies near the starting structure, and from the starting structure too where the guess goes far. A few collinear magnetic orders are tried wherever a moment survives, and the relaxation keeps the starting symmetry unless such an order lowers it. All this is at 0 K, for perfectly ordered crystals, without zero-point energy, spin–orbit coupling, a Hubbard U or long-range dispersion forces. VASP gives the energies, forces and stresses, and our own optimiser moves the atoms and the cell, with the stress corrected for the finite cutoff."}, "notes": ["Yb's 4f electrons are in the valence. Functionals often place such levels poorly, and we haven't tested AM05 on them."], "structure": {"cell": {"a": 6.646, "b": 13.069, "c": 6.863}, "sites": [["Yb", "8c", 0.2324, 0.112, 0.0467], ["Cl", "8c", 0.002, 0.0281, 0.7375], ["Cl", "8c", 0.1383, 0.7084, 0.3816]], "relaxed_in": "AM05", "starting_structure": "a calculated one from the Materials Project", "before_relaxation": {"space_group": "Pbca", "cell": {"a": 6.635, "b": 13.047, "c": 6.851}, "sites": [["Yb", "8c", 0.2323, 0.1123, 0.0446], ["Cl", "8c", 0.0001, 0.0276, 0.7378], ["Cl", "8c", 0.1372, 0.7086, 0.379]]}}, "values": {"volume_Å3_per_atom": 24.84, "density_g_per_cm3": 5.44, "band_gap_eV": 0.95, "least_direct_gap_eV": 0.95, "magnetic_order": "none"}, "notes_on_the_results": {"notes": ["Relaxed YbCl₂: space group Pbca, 24 atoms in the primitive cell, 24.84 Å³ per atom, 5.44 g/cm³", "Neighbours: Yb has 7 Cl at 2.74 to 2.87 Å. Cl1 has 4 Yb at 2.82 to 2.87 Å. Cl2 has 3 Yb (1 at 2.74, 1 at 2.76 and 1 at 2.81 Å).", "DFT ends in this structure both from the starting structure and from a learned potential's guess.", "Elemental Cl couldn't be calculated in AM05, so there is no formation energy.", "Magnetism: no moments survive from a start with parallel spins.", "Band gap (AM05): 0.95 eV, direct, at Γ. The valence bands are as high at the zone-boundary point k = (0.5, 0, 0), to within 0.01 eV. Here k is in the reciprocal axes of the conventional cell."]}, "run_times": {"this_calculation": ["VASP, AM05 single point, 5 runs (24 atoms): from 2.9 min (8 k-points, spin-polarised, light settings) to 12 min (48 k-points) on 32 vCPUs, summing to 34 min.", "The learned potential PET-OMat, finite-difference Hessian to precondition DFT's relaxation, 2 runs (24 atoms): 11 to 12 s each on 4 vCPUs (Intel Xeon).", "VASP, AM05 relaxation, 2 runs (24 atoms): 14 min (8 k-points, 7 steps) and 36 min (18 k-points, 12 steps) on 32 vCPUs (AMD EPYC).", "VASP, AM05 single point with band energies (24 atoms, 48 k-points, bands at 97 k-points): 73 min on 32 vCPUs (Intel Xeon).", "Together these used 84 vCPU-hours."]}}